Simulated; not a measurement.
{"title": "A matched pair for the selective deposition of Ru: Ru(tmm)(CO)₃, with BuSH as the inhibitor, on Cu(110) and on SiO₂", "precursor": "Ru(tmm)(CO)₃ [tricarbonyl(trimethylenemethane)ruthenium]", "inhibitor": "BuSH [butanethiol]", "series": ["Selective deposition: Ru(tmm)(CO)₃ [tricarbonyl(trimethylenemethane)ruthenium], after BuSH [butanethiol], on two surfaces. The first is each member in turn, and the second is amorphous SiO₂ with 4.1 OH per nm²"], "method": "Plane-wave PAW DFT, on periodic slabs. Learned potentials quenched any glass and proposed the poses and paths, and r²SCAN+rVV10 refined the lowest, so it gives the structures, bond lengths and charges. The other functionals' energies are single points on those structures, with hybrids only where the slab has a gap. A lower pose or path may exist, and only a few sorts of first reaction were searched. On a layer those were up to three sorts at what is left of the surface, and one attack on the inhibitor.", "known_errors": "Such calculations failed our test of whether they predict a measured selectivity. A kinetic rule, which we fixed beforehand, turned their energies into a call of growth on one surface, on the other, or with no selectivity. It was right for 22 of 50 published cases (44%), where always saying “no selectivity” is right for 25. Of the 25 selective cases it got 6 and had 3 backwards, and it called 9 of the other 25 selective. Where all the functionals agreed it was right for 19 of 38. On 24 further cases it got 11, as does that same guess. This tests the slabs, the energies and that rule together, and says nothing of any one energy's accuracy. The simpler comparisons of rates that are given here weren't tested themselves, and neither they nor the methods' agreement should be read as a forecast of whether or where a film grows. Each surface is one small, ideal patch, which is taken to stay as it is. A rate is that of the most reactive site that was found, however scarce, so a face with few such sites can seem as reactive as one with many. Steps, grain boundaries, dirt, later reactions, the precursor's decomposition in the gas and the growth of nuclei are left out, so a ratio of first steps' rates isn't a film's selectivity. This method's transition states missed our check against measurements: r²SCAN+rVV10 put 18 of 19, mostly of small molecules on silicon and metals, lower against the gas than experiments do, and was off by 0.38 eV on average (76% of their mean size, or 3.7 decades in a rate at 250 °C), and rev-vdW-DF2 by 0.30 eV (59%). A second check judged r²SCAN+rVV10's mean errors by pass marks that we fixed beforehand. Its measurements are mostly of small molecules, and its desorptions mostly of weakly bound ones, near 200 K. The 55 free-energy barriers to desorption from metals were 22% off, mostly too high, which passes, but is no better than guessing one value for all (rev-vdW-DF2 was 30% off, mostly too low, and misses). Without Au and Ag r²SCAN+rVV10's error is 32%, which would miss. The 31 on bare oxides and graphite were 18% off, which passes (rev-vdW-DF2 was 29% off, and misses). The 20 prefactors of desorption were 1.5 decades off, mostly too high, which only just passes, but is no better than guessing one value for all. The 16 free-energy barriers to a first reaction on metals were 26% off, mostly too low, which misses (rev-vdW-DF2 was 26% off, mostly too low, and misses). The 14 free-energy barriers to a layer's decomposition on metals were 51% off, mostly too high, which misses, and is no better than guessing one value for all (rev-vdW-DF2 was 50% off, and misses). The worst was four times too high, in a perfect layer that left its fragments no free site, and 3 more layers gave no value. The 10 chances that a precursor reacts at a collision were 4.2 decades off, too high in 8, which misses, and is no better than guessing one value for all (rev-vdW-DF2 was 4.0 decades off, too high in 8, and misses). About half of those references are our estimates from the dose that saturates a face, whereas the calculation is for its best site. The 12 chances that H₂ or CH₄ reacts at a collision with a metal were 1.6 decades off, too high in 12, which passes (rev-vdW-DF2 was 1.0 decades off, too high in 10, and passes). The 43 full layers' densities were 27% off, which misses. On metals the outcome was right for 42 of 43 molecules that react on heating, and 18 of 27 that leave whole, which misses. Another 5 of its slowest cases hadn't ended. No rate was checked for a precursor of Mo, Ru or Hf, on a native oxide, or for any precursor on a layer. The SiO₂ slab isn't in its lowest form. The values here count from the slab as it was prepared, unless they say otherwise.", "definitions": "Energies are electronic ones, in eV, with no zero-point term. A binding energy, a top and a reaction energy count from the surface and the molecule apart, and are negative where they lie lower. A reaction's top is its highest saddle, or what stands in for one, and its products may lie higher still. Its barrier is that top above the whole molecule's bound state, as it's given. No barrier was searched between that state and the gas or a path's start, so the desorption barrier is taken as the binding's size. A reaction's values are those of the site where its path was followed, and its product may lie lower at another. A table of the fastest reaction's rates takes each method's own fastest at each temperature. But on a layer each reaction's way in from the gas was followed too, and gives the top where it's the harder step. A layer's loss counts from the intact layer, with any co-reactant apart. It's that of one of the better-held molecules, so a weaker one may go sooner, and the last ones later. A method that has no value for it is given r²SCAN+rVV10's in the fates. Those and the uptakes are a freshly dosed layer's, before any co-reactant. A star marks what is bound to the surface, and ·H a molecule or ligand that has taken up a hydrogen.", "rates": {"about": "Rates are by transition-state theory, from each named method's energies on r²SCAN+rVV10's structures, with a value for each temperature. The spread is the range of the methods' logarithms. rev-vdW-DF2 and optB88-vdW are close kin, so their agreement shows little. Gases are ideal, with their translation, rigid rotation, symmetry number and spin. Calculated vibrations are r²SCAN+rVV10's harmonic ones, of the whole molecule and of the surface's light atoms that it engages. A small imaginary one counts as real, and any under 50 cm⁻¹ is raised to that. Estimated vibrations come from a rule of ours, which turns a gas's rigid motions into soft vibrations and is fitted to calculated ones, so their prefactors are only typical ones. On 919 calculated states, most of them outside that fit, it misses the free energy's thermal part by 12% on average (about 13-fold in a rate at 280 °C), and by far more with bulky ligands, so it's shifted to match a like calculated state where there is one. For a bulky precursor that is bonded or reacting on an insulator's layer, that shift instead comes from fits of ours to how tightly its structure is held, made on about 4,000 calculated states. With each face left out in turn, they miss those states' thermal part by 5% on average (about threefold in a rate at 250 °C). They're less sure in the most crowded states, and at a top that is no saddle. On a conductor's layer the same fits are used, and are less sure, since they were made on insulators. They're corrected there by half of their mean miss on the clean face, for that precursor or else for others. Every site is taken to cover 0.2 nm², to match the calculated one, to ignore its neighbours and to trap each molecule that strikes it while it's empty. Desorption follows from that by detailed balance. “At once” marks a constant over kT/h, about 10¹³ s⁻¹, where this theory fails and no spread is given. A reaction's rate is how fast an unreacted site is converted for good, if that were its only reaction. A product can fall back until its by-product leaves, or until a further step uses it up, which is assumed to take a second. Only the time that a site spends unreacted is counted, so a rate can exceed that step's. A layer's group that leaves as a molecule counts as lost only once it's in the gas. An H atom that splits off an arriving molecule on a metal is assumed not to return. The rate includes the wait for a molecule, so it can't exceed the collisions, and methods that all reach that limit may still differ on the barrier. Tunnelling, other conformers and a weakly bound molecule's free gliding are left out, so the spread isn't the whole error. These are single steps on an ideal face, and not rates of growth.", "celsius": [150, 250, 350], "pressures_Pa": {"precursor": 10, "inhibitor": 100}}, "surfaces": {"Cu(110)": {"is": "bare Cu(110)", "work_function_eV": {"r²SCAN+rVV10": 4.54}}, "SiO₂": {"is": "amorphous SiO₂ with 4.1 OH per nm²", "note": "This is one patch of 1.5 nm² of one glass, whose sites differ from each other and from other patches'. It has strained small rings, and hollows about 5 Å deep.", "its_form_here": "These are the values of another form of the surface, 0.02 eV below the prepared one in r²SCAN+rVV10, to which it relaxed once a molecule was taken off.", "slab's_band_edges_from_the_vacuum_eV": {"r²SCAN+rVV10": {"highest_filled": -7.92, "lowest_empty": -1.73}, "HSE06-D3(BJ)": {"highest_filled": -8.86, "lowest_empty": -1.55}}}}, "precursor_on_the_clean_surfaces": {"Cu(110)": {"cell": "1.08 nm², 72 atoms before the gas, 4×4 k-points and 540 eV", "doubts": ["Some of these results are doubtful; see the notes after them."], "whole_molecule": {"held_by": "6 bonds between its C and the face's Cu and 3 bonds between its Ru and the face's Cu", "shortest_distances_Å": {"its C to the face's Cu": 2.01, "its Ru to the face's Cu": 2.57}, "its_most_stretched_bond": "Ru–C, by 61%", "bader_charge_of_the_bound_molecule_e": -0.92, "binding_energy_eV": {"r²SCAN+rVV10": -2.9, "rev-vdW-DF2": -2.1, "optB88-vdW": -2.06, "spread": "0.84 eV (29%)"}, "vibrations": "calculated", "desorption": {"log10_prefactor_per_second_at_250_C": 18.7, "log10_rate_constant_per_second": {"r²SCAN+rVV10": [-15.9, -9.2, -4.8], "rev-vdW-DF2": [-6.3, -1.5, 1.7], "optB88-vdW": [-5.9, -1.2, 2.0], "spread": [10.0, 8.0, 6.8]}}}, "fastest_reaction_by_r²SCAN+rVV10_at_250_C": {"equation": "Ru(tmm)(CO)₃ → Ru(CO)₃* + tmm*", "doubts": ["Some of these results are doubtful; see the notes after them."], "sort": "scission of its Ru–tmm bond", "lengths_at_its_top_Å": {"Ru–C, parting": 3.82}, "bader_charge_of_the_gas's_atoms_at_its_end_e": -1.07, "reaction_energy_eV": {"r²SCAN+rVV10": -3.29, "rev-vdW-DF2": -2.39, "optB88-vdW": -2.37, "spread": "0.92 eV (28%)"}, "vibrations": "calculated", "log10_prefactor_per_second_at_250_C": 13.7, "notes_on_the_results": {"doubts": ["One of its bonds parts where no saddle was located, so its saddle is that of another stage.", "On its path the molecule comes near its periodic image, so the values include that contact.", "Its reaction energy is that of a lower form of the product, to which no way was calculated."]}}, "other_reactions": [{"equation": "Ru(tmm)(CO)₃ → Ru(tmm)(CO)₂* + CO*", "doubts": ["Some of these results are doubtful; see the notes after them."], "r²SCAN+rVV10": {"reaction_energy_eV": -2.79}, "notes_on_the_results": {"doubts": ["At 250 °C its product mostly falls back.", "Its reaction energy is that of a lower form of the product, to which no way was calculated."]}}, {"equation": "Ru(tmm)(CO)₃ → C₇H₅O₃Ru* + H*, by C–H scission", "r²SCAN+rVV10": {"reaction_energy_eV": -2.16}}], "notes_on_the_results": {"doubts": ["The bound molecule has a bond far longer than in the gas (Ru–C, by 61%), so it's only loosely called whole. Its binding, and the barriers that count from it, are those of a molecule that has already opened or partly come apart."]}}, "SiO₂": {"cell": "1.45 nm², 101 atoms before the gas, 1×1 k-points and 540 eV", "whole_molecule": {"held_by": "1 hydrogen bond between its O and the face's H", "shortest_distances_Å": {"its O to the face's H": 2.04}, "bader_charge_of_the_bound_molecule_e": 0.04, "binding_energy_eV": {"r²SCAN+rVV10": -0.86, "rev-vdW-DF2": -0.73, "optB88-vdW": -1.06, "HSE06-D3(BJ)": -0.93, "ωB97M-V": -0.89, "spread": "0.33 eV (38%)"}, "vibrations": "calculated", "desorption": {"log10_prefactor_per_second_at_250_C": 17.6, "log10_rate_constant_per_second": {"r²SCAN+rVV10": [8.8, 10.5, 11.6], "rev-vdW-DF2": [10.3, 11.7, 12.7], "optB88-vdW": [6.3, 8.5, 9.9], "HSE06-D3(BJ)": [7.9, 9.8, 11.0], "ωB97M-V": [8.4, 10.2, 11.4], "spread": [4.0, 3.2, 2.8]}}}, "fastest_reaction_by_r²SCAN+rVV10_at_250_C": {"equation": "O–H* + Ru(tmm)(CO)₃ → O–Ru(CO)₃(tmm·H)*", "doubts": ["Some of these results are doubtful; see the notes after them."], "sort": "addition of the face's O–H to its tmm ligand and its Ru", "lengths_at_its_top_Å": {"O–H, parting": 1.51, "H–C, forming": 1.3, "Ru–O, forming": 3.41}, "bader_charge_of_the_gas's_atoms_at_its_end_e": 0.73, "reaction_energy_eV": {"r²SCAN+rVV10": -1.23, "rev-vdW-DF2": -1.05, "optB88-vdW": -1.39, "HSE06-D3(BJ)": -1.19, "ωB97M-V": -1.33, "spread": "0.34 eV (28%)"}, "vibrations": "calculated", "log10_prefactor_per_second_at_250_C": 12.0, "notes_on_the_results": {"doubts": ["By r²SCAN+rVV10 at 250 °C its product mostly falls back, so its rate rests on the assumed further step, and would be higher if that is quicker.", "Its reaction energy is that of a lower form of the product, to which no way was calculated."]}}, "other_reactions": [{"equation": "Ru(tmm)(CO)₃ → Ru(tmm)(CO)₂* + CO", "doubts": ["Some of these results are doubtful; see the notes after them."], "r²SCAN+rVV10": {"reaction_energy_with_the_by_product_in_the_gas_eV": 0.93}, "notes_on_the_results": {"doubts": ["Its saddle is very loose, or another motion's."]}}]}}, "inhibitor_on_the_clean_surfaces": {"Cu(110)": {"cell": "1.08 nm², 72 atoms before the gas, 4×4 k-points and 510 eV", "whole_molecule": {"held_by": "2 bonds between its S and the face's Cu", "shortest_distances_Å": {"its S to the face's Cu": 2.25}, "bader_charge_of_the_bound_molecule_e": -0.01, "binding_energy_eV": {"r²SCAN+rVV10": -1.38, "rev-vdW-DF2": -1.06, "optB88-vdW": -1.1, "spread": "0.32 eV (23%)"}, "vibrations": "calculated", "desorption": {"log10_prefactor_per_second_at_250_C": 17.4, "log10_rate_constant_per_second": {"r²SCAN+rVV10": [1.8, 4.8, 6.8], "rev-vdW-DF2": [5.7, 8.0, 9.5], "optB88-vdW": [5.2, 7.5, 9.1], "spread": [3.9, 3.2, 2.7]}}}, "fastest_reaction_by_r²SCAN+rVV10_at_250_C": {"equation": "BuSH → SBu* + H*, by S–H scission", "doubts": ["Some of these results are doubtful; see the notes after them."], "sort": "scission of its S–H bond", "lengths_at_its_top_Å": {"S–H, parting": 1.77}, "bader_charge_of_the_gas's_atoms_at_its_end_e": -0.7, "vibrations": "calculated", "log10_prefactor_per_second_at_250_C": 13.0, "notes_on_the_results": {"doubts": ["Its reaction energy is that of a lower form of the product, to which no way was calculated."]}}, "other_reactions": [{"equation": "BuSH → SH* + C₄H₉*"}]}, "SiO₂": {"cell": "1.45 nm², 101 atoms before the gas, 1×1 k-points and 540 eV", "whole_molecule": {"held_by": "2 hydrogen bonds between its S and the face's H", "shortest_distances_Å": {"its S to the face's H": 2.17}, "bader_charge_of_the_bound_molecule_e": 0.09, "binding_energy_eV": {"r²SCAN+rVV10": -0.94, "rev-vdW-DF2": -0.9, "optB88-vdW": -1.14, "HSE06-D3(BJ)": -1.03, "ωB97M-V": -0.94, "spread": "0.24 eV (26%)"}, "vibrations": "calculated", "desorption": {"log10_prefactor_per_second_at_250_C": 17.4, "log10_rate_constant_per_second": {"r²SCAN+rVV10": [7.6, 9.5, 10.8], "rev-vdW-DF2": [8.1, 9.9, 11.1], "optB88-vdW": [5.2, 7.5, 9.1], "HSE06-D3(BJ)": [6.5, 8.6, 10.0], "ωB97M-V": [7.6, 9.5, 10.8], "spread": [2.9, 2.4, 2.0]}}}, "fastest_reaction_by_r²SCAN+rVV10_at_250_C": {"equation": "OH* + BuSH → SBu* + H₂O", "sort": "condensation of its S–H with the face's O–H group", "lengths_at_its_top_Å": {"S–H, parting": 1.68, "Si–O, parting": 1.74, "H–O, forming": 1.16, "Si–S, forming": 2.47}, "desorption_barrier_of_the_by_product_eV": {"r²SCAN+rVV10": 0.2, "rev-vdW-DF2": 0.06, "optB88-vdW": 0.13, "HSE06-D3(BJ)": 0.06, "ωB97M-V": 0.17, "spread": "0.14 eV (70%)"}, "vibrations": "calculated", "log10_prefactor_per_second_at_250_C": 11.9}, "other_reactions": [{"equation": "BuSH → SBu* + H*, by S–H scission, opening one of the face's Si–O bonds", "notes_on_the_results": {"doubts": ["At 250 °C its product mostly falls back.", "A path with a saddle 0.12 eV lower was passed over, for its poorer product or its other stages."]}}]}}, "inhibitor_layers": {"Cu(110)": {"form": "a layer of C₄H₉S from BuSH, held by S–Cu bonds (BuSH → C₄H₉S* + ½ H₂)", "molecules_in_the_cell": 6, "molecules_per_nm2": 5.6, "height_Å": 7.2, "bonds_to_the_face": {"S–Cu": {"for_each_molecule": 2.0, "mean_Å": 2.29}}, "share_of_the_face_hidden_from_above": 0.99, "widest_opening_from_above_Å": 0.5, "widest_opening_with_one_missing_Å": 0.8, "energy_of_adding_the_first_eV": {"r²SCAN+rVV10": -2.01, "rev-vdW-DF2": -1.66, "optB88-vdW": -1.75, "spread": "0.35 eV (17%)"}, "loss_by_heat": {"equation": "C₄H₉S* → C₄H₉* + S*", "doubts": ["Some of these results are doubtful; see the notes after them."], "reaction_energy_eV": {"r²SCAN+rVV10": 0.27, "rev-vdW-DF2": 0.34, "optB88-vdW": 0.34, "spread": "0.07 eV (26%)"}, "vibrations": "calculated and estimated", "log10_rate_of_crossing_its_top_per_molecule_per_second": {"r²SCAN+rVV10": [2.3, 4.4, 5.9], "rev-vdW-DF2": [0.3, 2.8, 4.6], "optB88-vdW": [0.1, 2.7, 4.4], "spread": [2.2, 1.7, 1.5]}, "notes_on_the_results": {"doubts": ["By r²SCAN+rVV10 at 250 °C its product mostly falls back, so its rate of crossing is an upper limit on its decomposing by this path.", "In C₄H₉S* → C₄H₉* + S* nothing was followed to the gas. Its products were reached by no joined path, and may still lie far above their lowest places. So the molecule may decompose nearly as fast as it crosses that top.", "Its reaction energy is that of a lower form of the product, to which no way was calculated.", "In the products of C₄H₉S* → C₄H₉* + S* one of the face's Cu atoms has moved 2.1 Å from its site, which their energy includes."]}}}, "SiO₂": {"form": "a layer of C₄H₉S from BuSH, held by S–Si bonds, in place of some of the face's OH (BuSH + OH* → C₄H₉S* + H₂O)", "molecules_in_the_cell": 5, "molecules_per_nm2": 3.4, "height_Å": 3.5, "bonds_to_the_face": {"S–Si": {"for_each_molecule": 1.0, "mean_Å": 2.11}}, "share_of_the_face_hidden_from_above": 0.94, "widest_opening_from_above_Å": 1.6, "widest_opening_with_one_missing_Å": 2.4, "face's_protons_left_in_the_cell": {"O–H": 1}, "energy_of_adding_the_first_eV": {"r²SCAN+rVV10": 0.24, "rev-vdW-DF2": 0.19, "optB88-vdW": 0.06, "HSE06-D3(BJ)": 0.06, "ωB97M-V": 0.2, "spread": "0.18 eV (75%)"}, "notes_on_the_results": {"doubts": ["By r²SCAN+rVV10 this form wouldn't be taken up in 100 s at 100 Pa and then stay for a second, between 100 and 300 °C, so the layer may not form.", "At 200 °C, with the inhibitor at 100 Pa and what it gives off at 0.1 Pa, this layer's free energy is about 1.7 eV a cell above that of the clean face, by r²SCAN+rVV10 and a lone molecule's thermal terms. So it would fill only with more of the inhibitor, or less of that gas."]}}}, "precursor_on_a_full_layer": {"Cu(110)": {"note": "These take the layer as given, though r²SCAN+rVV10 doesn't show it to stay at 150 or 250 or 350 °C.", "cell": "1.08 nm², with 156 atoms in the slab and its layer, 2×2 k-points and a cutoff of 540 eV", "not_searched": ["The clean face's reaction Ru(tmm)(CO)₃ → C₇H₅O₃Ru* + H*, by C–H scission wasn't searched here."], "whole_molecule": {"held_by": "no bond or hydrogen bond, going by distances", "shortest_distances_Å": {"its H to an inhibitor's H": 2.22}, "height_of_its_Ru_above_the_undisturbed_layer's_highest_heavy_atom_Å": 3.7, "bader_charge_of_the_bound_molecule_e": -0.01, "binding_energy_eV": {"r²SCAN+rVV10": -0.37, "rev-vdW-DF2": -0.32, "optB88-vdW": -0.5, "spread": "0.18 eV (49%)"}, "vibrations": "estimated", "desorption": {"log10_rate_constant_per_second": {"r²SCAN+rVV10": ["at once", "at once", "at once"], "rev-vdW-DF2": ["at once", "at once", "at once"], "optB88-vdW": [12.9, "at once", "at once"]}}}}, "SiO₂": "It wasn't calculated, since this layer isn't shown to stay at any of these temperatures, by any of the methods."}, "precursor_on_a_layer_with_one_molecule_missing": {"SiO₂": "It wasn't calculated, since this layer isn't shown to stay at any of these temperatures, by any of the methods."}, "comparison": {"about": "These are calculated steps on ideal slabs, and no forecast of whether or where a film grows, even where the methods agree. A rule that we built on such steps called 22 of 50 published cases of selective deposition rightly (44%), where always saying “no selectivity” gets 25. What follows comes from the same states as the rates above. The precursor's uptake is how often an empty site gains it for at least a second. Where the bound molecule stays that long, every collision is assumed to count, less any that a calculated saddle before that state turns back. Otherwise it's the collisions times the chance of its likeliest reaction that leaves its central atom there. It has a range where a product can fall back or carry that atom off, or where the whole molecule, if it ignored its neighbours, would fill most sites but leaves within a second, as the further step that uses that state up takes a second or no time. Where r²SCAN+rVV10 has a by-product leave within that second, its calculated exit is the further step, and gives no range. By our own criterion the inhibitor stays where a lone molecule takes the layer's form within 100 s at 100 Pa, and then can't return to the gas within a second. A form that loses an H to a metal, or an acidic one to a bare metallic nitride's N or a metal's adsorbed O (whose hop to the metal is assumed), stays instead unless it's over 0.2 eV uphill in free energy, with that H adsorbed or gone as H₂ at 0.1 Pa, and always where we lack the H's energy. The layer is then taken to be complete, unless heat removes one of its molecules, or takes one over the top of a scission on a metal (other than a β hydrogen's), within a second, which may only thin it, and the precursor then has no rate. Nor has it where a form that wouldn't last crosses such a top, or loses one of two fragments other than H, sooner than it returns to the gas. Otherwise, where no form stays the surface is taken to be clean, though a few molecules may still break there, and where only another form does, whose layer wasn't calculated, the precursor has no rate. A layer is full by our own cut-off on what a further molecule gains, and a missing molecule's site is as it was before the inhibitor came. Further bonds, cross-links and reactions of a molecule's leftover ligands are left out, and only a few sorts of loss were searched. A form that has given off a by-product is assumed not to return, though on a hydroxylated oxide it might, by taking a neighbouring OH's proton.", "the_inhibitor's_fate": {"Cu(110)": {"r²SCAN+rVV10": ["thins or decomposes", "thins or decomposes", "thins or decomposes"], "rev-vdW-DF2": ["thins or decomposes", "thins or decomposes", "thins or decomposes"], "optB88-vdW": ["thins or decomposes", "thins or decomposes", "thins or decomposes"]}, "SiO₂": {"r²SCAN+rVV10": ["reacts too slowly to stay", "reacts too slowly to stay", "reacts too slowly to stay"], "rev-vdW-DF2": ["reacts too slowly to stay", "reacts too slowly to stay", "reacts too slowly to stay"], "optB88-vdW": ["reacts too slowly to stay", "reacts too slowly to stay", "reacts too slowly to stay"], "HSE06-D3(BJ)": ["reacts too slowly to stay", "reacts too slowly to stay", "reacts too slowly to stay"], "ωB97M-V": ["reacts too slowly to stay", "reacts too slowly to stay", "reacts too slowly to stay"]}}, "log10_of_the_precursor's_uptake_on_Cu(110)_over_that_on_SiO₂": {"without the inhibitor": {"r²SCAN+rVV10": [7.6, 8.0, "7.0 to 9.6"], "rev-vdW-DF2": [8.5, "7.9 to 9.6", "7.5 to 11.0"], "optB88-vdW": [4.5, "4.7 to 6.4", "4.8 to 8.3"], "spread": [4.0, 3.3, 2.7]}}, "at_250_C": {"the inhibitor": "By r²SCAN+rVV10, on Cu(110) the inhibitor thins or decomposes, and on SiO₂ it reacts too slowly to stay. On Cu(110) heat breaks up a better-held molecule of the layer in very roughly 10^-4 s (C₄H₉S* → C₄H₉* + S*, +0.3 eV), though its fragments may rejoin. What that leaves can differ from the calculated gap.", "without the inhibitor": "By r²SCAN+rVV10, on Cu(110) the precursor binds by 2.9 eV and stays, and is assumed to be taken up at every collision, which is an upper limit, as any barrier on its way in is left out. On Cu(110) its bound state already has a bond far longer than in the gas, and so is partly reacted. On SiO₂ the precursor is taken up by reacting (O–H* + Ru(tmm)(CO)₃ → O–Ru(CO)₃(tmm·H)*), at about 10^-4 s⁻¹. Its calculated uptake is at least tenfold faster on Cu(110) by all 3 methods."}}, "run_times": {"about": "Measured hours of all the calculations that this pair draws on, most of which other records share. A card is a GPU.", "programs": ["dft", "dft", "PET-MAD-S 1.6.0", "simple-dftd3 1.7"], "r²SCAN+rVV10": {"core_hours": 2612.18}, "rev-vdW-DF2": {"core_hours": 220.41}, "optB88-vdW": {"core_hours": 195.46}, "HSE06-D3(BJ)": {"core_hours": 1.42, "card_hours": 0.14}, "ωB97M-V": {"core_hours": 5.22, "card_hours": 0.27}, "searches, and other runs": {"core_hours": 678.54, "card_hours": 0.25}}}